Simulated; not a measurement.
{"formula": "LiCa3OsO6", "space_group": "R-3c", "property": "relaxed structure and ground state", "method": {"name": "PBE", "program": "dft", "in_general": "The crystal is relaxed with density functional theory in a plane-wave PAW code, using PBE, a GGA functional, with spin. DFT starts from a learned potential's guess (PET-MAD or PET-OMat) where that lies near the starting structure, and from the starting structure too where the guess goes far. A few collinear magnetic orders are tried wherever a moment survives, and the relaxation keeps the starting symmetry unless such an order lowers it. All this is at 0 K, for perfectly ordered crystals, without zero-point energy, spin–orbit coupling, a Hubbard U or long-range dispersion forces."}, "values": {"volume_Å3_per_atom": 12.37, "density_g_per_cm3": 5.05, "formation_energy_eV_per_atom": -2.276, "band_gap_eV": 0.85, "least_direct_gap_eV": 0.85, "magnetic_order": "antiferromagnetic", "net_spin_moment_μB_per_formula_unit": 0.0, "largest_atomic_spin_moment_μB": 1.23}, "structure": {"cell": {"a": 9.332, "c": 10.824}, "sites": [["Li", "6a", 0, 0, 0.25], ["Ca", "18e", 0.3524, 0, 0.25], ["Os", "6b", 0, 0, 0], ["O", "36f", 0.029, 0.1846, 0.3937]], "relaxed_in": "PBE", "starting_structure": "a measured one from the Crystallography Open Database", "before_relaxation": {"space_group": "R-3c", "cell": {"a": 9.274, "c": 10.78}, "sites": [["Li", "6a", 0, 0, 0.25], ["Ca", "18e", 0.3543, 0, 0.25], ["Os", "6b", 0, 0, 0], ["O", "36f", 0.0277, 0.1835, 0.3943]]}}, "measured": ["Measured at 290 K: a = 9.274 Å and c = 10.780 Å (Shi et al., Journal of the American Chemical Society, 2010; COD 4102563). The relaxed volume is 1.7% larger. In the measured cell, the relaxed fractional coordinates put every atom within 0.02 Å of its measured place."], "notes_on_the_results": {"notes": ["Relaxed LiCa₃OsO₆: space group R-3c, 22 atoms in the primitive cell, 12.37 Å³ per atom, 5.05 g/cm³", "Neighbours: Li has 6 O at 2.23 Å [distorted LiO₆ trigonal prism]. Ca has 8 O at 2.32 to 2.79 Å. Os has 6 O at 1.97 Å [OsO₆ octahedron]. O has 1 Os at 1.97 Å, 1 Li at 2.23 Å and 4 Ca at 2.32 to 2.79 Å. The shortest Li–Os distance is 2.71 Å, Ca–Os 3.16 Å, Li–Ca 3.29 Å and Ca–Ca 3.52 Å.", "Formation energy: −2.276 eV per atom, from bcc Li (space group Im-3m), fcc Ca (space group Fm-3m), hcp Os (space group P6_3/mmc) and O₂ molecules.", "Magnetism: antiferromagnetic, with no net moment. Spins are opposed in all of the Os–Os pairs at 5.41 Å and in all at 5.68 Å. The spins form alternating (101) layers, 3.2 Å apart. The moments within atomic spheres, whose radii are about 0.4 of each atom's shortest bond and so grow with it, are Os ±1.23, O ±0.10 μB.", "This is the lowest state found from seven collinear starts. On the structure relaxed from parallel spins, rougher runs with fewer k-points give the states these energies in meV per Os, by the share of Os–Os pairs that are opposed: this order (all at 5.42 Å, all at 5.69 Å and none at 6.49 Å), −75; all at 5.42 Å, 1/3 at 5.69 Å and 2/3 at 6.49 Å, −54; half at 5.42 Å, half at 5.69 Å and all at 6.49 Å, −48; half at 5.42 Å, half at 5.69 Å and 1/3 at 6.49 Å, −43; parallel, 0. With each relaxed and with the full k-points, this state lies 77 meV per Os below parallel spins. The list leaves out further states, from −34 up.", "Band gap (PBE): 0.85 eV, direct, at the zone-boundary point k = (0.5, 0, 0.5). Here k is in the reciprocal axes of the conventional cell."]}, "run_times": {"this_calculation": ["The learned potential PET-MAD, first guess at the structure, which DFT may not use (22 atoms): 15 s on 4 vCPUs (Intel Xeon).", "PBE single point, 7 runs: from 10 s (22 atoms, 54 k-points, light settings) to 44 s (22 atoms, 128 k-points, spin-polarised) on 4 vCPUs (Intel Xeon), summing to 2.9 min.", "PBE single point, 4 runs (spin-polarised): from 15 s to 34 s (both of those: 44 atoms, 32 k-points, light settings) on 16 vCPUs (Intel Xeon), summing to 91 s.", "PBE relaxation, 2 runs (22 atoms, spin-polarised, 5 steps): 12 s (108 k-points) and 20 s (80 k-points) on 16 vCPUs (Intel Xeon).", "PBE single point with band energies, 3 runs (22 atoms, 128 k-points, spin-polarised): from 8 s (bands at 19 k-points) to 44 s (bands at 100 k-points) on 16 vCPUs, summing to 65 s.", "Together these used 63 vCPU-minutes."]}}